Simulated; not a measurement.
{"material": "amorphous Zr₅₅Hf₄₅ oxide", "family": "amorphous high-κ oxides", "design": {"base": "Zr", "second": "Hf", "second_percent": 45, "third": null, "third_percent": 0, "fourth": null, "fourth_percent": 0, "nitrogen": 0}, "nominal_atomic_percent": {"Hf": 15.0, "O": 66.67, "Zr": 18.33}, "method": "One cell of this glass, which learned potentials quenched from the melt and DFT then relaxed. One cell's values scatter about the glass's. Springs kept the hot anions from pairing. So fast a quench leaves more disorder than a real glass has, and the composition may really crystallise or unmix. VASP then calculated the cells in r²SCAN+rVV10 at one k-point, without spin. A cell counts as relaxed if no force is over 0.15 eV/Å. A learned potential proposes how the ions follow a strain or a field, and directions in which it slides are pinned. That can leave one cell's modulus a fifth too high. The moduli are Voigt's averages, an upper bound. Neighbours are counted within 1.32 times the cation's usual distance to its three nearest anions, and their means are over the cations. The mean bond length averages each kind of bond's median. The formation energy is from the elements' crystals and molecules, whose runs had their own cutoff and k-meshes, with no correction. The electrons' responses are plain r²SCAN's. The spectrum is of independent electrons on a finer mesh, with the empty bands raised by HSE06's shift. Tauc's line is fitted where α is 30,000 to 200,000 per cm, and no gap is given where it ends well below the cells' lowest transitions. The index is at 633 nm, from ε∞ in a finite field, with that spectrum's dispersion.", "check_against_measurements": {"summary": "Against measurements on dense films and bulk glasses of oxides and oxynitrides, this method's mean error, and its root-mean-square error in a change, were: density 1% low and 5% (45 cases); Young's modulus 18% low and 21% (29 cases); index 1% high and 3% (34 cases); dielectric constant κ 3% low and 37% (76 cases); Tauc gap 13% low and 23% (31 cases, and 1 with no value). Over amorphous materials of all sorts, they were 1% high and 2% for 50 bond lengths, and 1% high and 13% for 53 coordination numbers. No formation energy or thermal conductivity was compared.", "properties": {"density": {"bar": "met", "least_change_taken_as_resolved": "12%"}, "Young's modulus": {"bar": "missed, with an error in a change of 21% (23% among films), against a bar of 11% and 64% for predicting no change", "least_change_taken_as_resolved": "26%"}, "refractive index": {"bar": "missed, with an error in a change of 4.1% among films, against a bar of 3.5% and 19% for predicting no change", "least_change_taken_as_resolved": "7%"}, "dielectric constant κ": {"bar": "missed, with an error in a change of 37% (45% among films), against a bar of 15% and 90% for predicting no change", "least_change_taken_as_resolved": "57%"}, "Tauc gap": {"bar": "missed, with an error in a change of 23%, against a bar of 9% and 39% for predicting no change", "least_change_taken_as_resolved": "26%"}, "mean bond length": {"bar": "missed, with an error in a change of 2.7% among films, against a bar of 2% and 22% for predicting no change", "least_change_taken_as_resolved": "4%"}, "mean coordination number": {"bar": "missed, with an error in a change of 13% (15% among films), against a bar of 10% and 69% for predicting no change", "least_change_taken_as_resolved": "17%"}}}, "known_limit": "In the comparison with measurements, five of nine films with much La or Zr had a calculated κ of 1.6 to 1.8 times the measured one, though two of LaLuO₃ had a third too little. So a rise in κ that comes from adding either may not be real.", "atoms_in_the_cell": {"Hf": 15, "O": 68, "Zr": 19}, "density_g_per_cm3": 7.421, "mean_coordination": 6.706, "mean_bond_length_angstrom": 2.126, "formation_energy_ev_per_atom": -3.688, "static_dielectric_constant": 23.049, "refractive_index": 2.176, "tauc_gap_ev": 5.031, "electronic_dielectric_constant": 4.579, "hse06_gap_between_levels_at_gamma_ev": 5.119, "failures": ["It gave no elastic constants. They came out unstable, which this method's noise can cause."], "structure_from_the_learned_potential": {"cubic_cell_side_angstrom": 10.748, "positions_angstrom": {"Hf": [[1.581, 7.285, 9.651], [4.653, 4.518, 0.115], [5.079, 2.866, 7.891], [9.639, 7.078, 7.707], [1.629, 3.749, 4.506], [7.225, 8.284, 9.66], [6.135, 8.732, 4.976], [6.66, 6.433, 2.431], [8.039, 10.714, 7.489], [2.682, 2.061, 9.929], [0.245, 1.004, 5.944], [3.034, 8.447, 6.279], [4.515, 7.63, 0.482], [6.999, 9.777, 2.08], [8.542, 3.283, 7.029]], "O": [[8.988, 3.824, 8.974], [0.467, 0.928, 0.889], [10.107, 10.482, 4.51], [5.79, 9.221, 0.356], [2.146, 7.61, 4.584], [4.216, 9.595, 5.135], [7.144, 3.39, 5.523], [5.432, 2.642, 10.069], [9.081, 8.898, 10.241], [4.89, 7.468, 6.276], [7.984, 5.123, 3.278], [0.394, 8.335, 8.377], [10.533, 2.724, 7.156], [8.158, 2.751, 0.306], [3.181, 9.681, 7.783], [2.102, 2.009, 5.971], [8.394, 1.727, 3.305], [5.374, 5.741, 3.886], [3.274, 4.972, 4.832], [7.033, 2.107, 8.038], [4.973, 1.977, 5.943], [7.997, 7.96, 1.829], [0.566, 6.706, 0.611], [4.019, 1.218, 8.541], [5.782, 4.852, 9.114], [3.555, 0.463, 0.275], [6.445, 6.749, 0.227], [0.445, 2.029, 4.121], [9.009, 0.828, 9.461], [10.255, 7.134, 3.092], [6.059, 2.883, 3.203], [1.118, 1.01, 9.189], [5.674, 8.248, 2.933], [4.989, 4.571, 6.768], [6.605, 10.377, 9.058], [8.925, 10.327, 1.681], [3.133, 8.757, 10.242], [6.28, 0.862, 1.254], [3.13, 8.152, 1.966], [8.674, 1.389, 6.085], [7.493, 7.256, 4.636], [8.174, 6.541, 9.035], [1.025, 3.466, 10.076], [3.547, 6.131, 10.041], [6.442, 4.451, 1.145], [1.675, 10.102, 5.526], [0.566, 9.516, 2.507], [5.306, 7.963, 8.899], [7.383, 10.048, 3.978], [3.517, 2.685, 3.79], [9.031, 5.325, 6.615], [10.513, 4.666, 3.974], [0.357, 5.856, 8.665], [4.492, 5.947, 1.654], [10.146, 3.121, 1.764], [8.189, 8.662, 7.75], [3.152, 3.641, 8.625], [0.825, 9.095, 0.003], [10.119, 7.607, 5.78], [5.231, 0.587, 3.692], [3.435, 3.102, 0.877], [10.122, 10.474, 7.323], [8.976, 5.303, 0.92], [1.962, 5.038, 2.671], [2.859, 0.389, 2.837], [6.569, 10.409, 6.211], [1.241, 4.756, 6.163], [2.713, 6.929, 7.744]], "Zr": [[4.433, 1.629, 2.141], [7.918, 3.39, 2.269], [4.585, 6.253, 7.928], [1.109, 4.122, 7.936], [10.224, 0.88, 2.74], [3.434, 0.761, 4.925], [0.404, 8.749, 4.437], [6.895, 1.326, 4.752], [0.027, 5.207, 1.99], [10.214, 2.355, 10.519], [10.606, 10.171, 9.271], [6.973, 1.389, 10.175], [7.758, 4.93, 10.165], [9.946, 8.394, 1.321], [3.359, 6.354, 3.385], [5.074, 3.945, 4.784], [4.411, 10.045, 9.196], [9.135, 6.075, 4.711], [2.275, 9.855, 1.312]]}}, "structure_relaxed_by_dft": {"cubic_cell_side_angstrom": 10.715, "positions_angstrom": {"Hf": [[1.746, 7.298, 9.656], [4.617, 4.546, 0.08], [5.128, 2.888, 8.034], [9.692, 7.194, 7.711], [1.671, 3.629, 4.713], [7.238, 8.283, 9.547], [6.003, 8.56, 4.83], [6.782, 6.421, 2.376], [7.932, 10.708, 7.419], [2.73, 2.102, 10.011], [0.223, 0.893, 5.85], [2.916, 8.221, 6.065], [4.57, 7.827, 0.581], [7.044, 9.8, 1.962], [8.478, 3.272, 7.059]], "O": [[9.209, 3.816, 8.999], [0.553, 0.946, 1.007], [9.946, 10.389, 4.477], [5.921, 9.399, 0.255], [1.923, 7.413, 4.469], [4.052, 9.093, 4.636], [7.511, 4.229, 5.578], [5.467, 2.563, 10.163], [9.143, 8.753, 10.152], [4.874, 7.335, 6.202], [8.256, 4.988, 3.01], [0.582, 8.429, 8.2], [10.387, 2.61, 6.949], [8.071, 2.875, 0.213], [3.571, 9.905, 7.026], [2.078, 1.711, 5.93], [8.35, 1.746, 3.477], [5.349, 5.679, 3.713], [3.238, 5.065, 4.828], [7.079, 2.225, 8.171], [5.258, 2.077, 6.027], [8.128, 8.112, 1.859], [0.872, 6.506, 0.734], [3.978, 1.246, 8.577], [5.908, 4.866, 9.135], [3.456, 0.623, 0.573], [6.493, 6.864, 0.226], [0.387, 1.994, 4.075], [9.0, 0.823, 9.411], [10.192, 6.942, 3.081], [6.027, 2.87, 3.437], [1.235, 0.828, 9.275], [5.671, 8.193, 2.631], [4.931, 4.543, 6.84], [6.554, 10.437, 8.924], [8.582, 0.241, 1.283], [3.262, 8.947, 10.038], [6.173, 1.102, 1.527], [3.044, 8.256, 1.876], [8.321, 1.448, 6.053], [7.398, 7.095, 4.406], [8.095, 6.512, 8.837], [0.988, 3.319, 9.908], [3.656, 6.335, 9.972], [6.465, 4.558, 1.166], [1.534, 9.816, 5.464], [0.265, 9.4, 2.392], [5.397, 8.017, 8.701], [7.253, 9.99, 3.899], [3.471, 2.702, 3.978], [9.546, 5.22, 6.867], [10.561, 4.618, 4.273], [0.34, 6.069, 8.852], [4.382, 6.008, 1.537], [9.956, 3.126, 1.748], [8.213, 8.704, 7.718], [3.489, 3.781, 9.078], [0.869, 8.929, 10.684], [9.85, 7.494, 5.72], [5.023, 0.506, 3.814], [3.453, 3.181, 1.014], [10.001, 10.512, 7.269], [9.121, 5.831, 0.722], [1.87, 4.844, 2.733], [2.643, 0.352, 3.035], [6.424, 10.161, 6.166], [1.685, 4.327, 6.572], [2.733, 7.013, 7.72]], "Zr": [[4.221, 1.664, 2.299], [7.707, 3.185, 2.261], [4.594, 6.238, 7.933], [0.508, 4.221, 8.057], [10.087, 0.821, 2.756], [3.392, 0.427, 5.053], [0.182, 8.552, 4.319], [6.751, 1.167, 4.685], [10.641, 5.083, 2.192], [10.113, 2.248, 10.54], [10.601, 10.101, 9.188], [6.965, 1.268, 10.346], [7.816, 5.0, 10.161], [10.05, 7.897, 1.12], [3.232, 6.264, 3.223], [5.01, 4.033, 4.866], [4.458, 9.974, 8.749], [8.907, 5.712, 4.887], [2.107, 9.988, 1.34]]}}, "run_times": ["melt and quench on the learned potential PET-MAD-S 1.6 (with VASP's single points, to correct its pressure), 4 runs (99 atoms): 7,047 to 10,570 s each on 4 vCPUs (AMD EPYC).", "r²SCAN+rVV10 relaxation in VASP, 6 runs (99 to 102 atoms): 249 to 1,304 s each on 16 vCPUs (AMD EPYC, Intel Xeon).", "r²SCAN response to a field in VASP, 4 runs (99 to 102 atoms): 1,124 to 2,703 s each on 16 vCPUs (AMD EPYC, Intel Xeon).", "r²SCAN+rVV10 force constants in VASP, 4 runs (99 to 102 atoms): 477 to 981 s each on 16 vCPUs (AMD EPYC, Intel Xeon).", "r²SCAN+rVV10 elastic constants in VASP, 5 runs (99 to 102 atoms): 745 to 1,423 s each on 16 vCPUs (AMD EPYC, Intel Xeon).", "HSE06 levels in VASP, 4 runs (99 to 102 atoms): 217 to 410 s each on 16 vCPUs (AMD EPYC).", "r²SCAN optical spectrum in VASP, 4 runs (99 to 102 atoms): 616 to 945 s each on 16 vCPUs (AMD EPYC).", "melt and quench on the learned potential PET-MAD-S 1.6, 2 runs (102 atoms): 5,128 to 8,525 s each on 4 vCPUs (AMD EPYC, Intel Xeon).", "r²SCAN+rVV10 elastic constants in VASP, with no result: 856 s on 16 vCPUs (AMD EPYC)."]}